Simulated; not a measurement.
{"formula": "NiRh3", "space_group": "Pmmm", "property": "plasma frequency and Fermi velocity", "method": {"name": "r²SCAN", "program": "The DFT code and BoltzTraP2 26.3.1", "known_error": "In our tests on 28 metals, its plasma frequencies missed the measured ones by 13% in the median and were mostly too high, most of all in the magnets Fe and FeSn, at 1.7 and 2.6 times the measured."}, "notes": ["BoltzTraP2 interpolated the bands from 11034 irreducible k-points. The sums over the Fermi surface are at 300 K, without spin–orbit coupling. The plasma frequency is Drude's, unscreened. All electrons are taken to have one mean free path λ, which isn't calculated. Correlations that make electrons heavier are left out.", "These are the figures of the magnetic order that is given, and can change much with that order.", "The remaining notes are on the crystal's structure and ground state.", "r²SCAN can give a metal moments that are too large, or that the real one lacks, and can choose the wrong order."], "caution": "The crystal's structure or ground state is in some doubt; see the notes after the results.", "values": {"plasma_frequency_eV": 6.65, "rms_fermi_velocity_1e5_m_per_s": 3.94, "resistivity_times_mean_free_path_1e-16_ohm_m2": 4.98, "lowest_plasma_frequency_eV": 6.09, "highest_plasma_frequency_eV": 7.32, "resistivity_times_mean_free_path_along_best_axis_1e-16_ohm_m2": 4.33, "resistivity_times_mean_free_path_along_worst_axis_1e-16_ohm_m2": 5.59, "spin_polarisation_of_current_percent": -22}, "structure": {"cell": {"a": 2.666, "b": 3.715, "c": 5.28}, "sites": [["Ni", "1a", 0, 0, 0], ["Rh", "1c", 0, 0, 0.5], ["Rh", "2t", 0.5, 0.5, 0.2439]], "relaxed_in": "r²SCAN", "starting_structure": "a calculated one from the Alexandria database"}, "ground_state": {"method": "r²SCAN", "program": "dft", "energy_above_hull_meV_per_atom": 36, "magnetic_order": "ferromagnetic"}, "notes_on_the_results": {"notes": ["The plasma frequency is 7.32 eV along a, 6.49 along c and 6.09 along b, with a root mean square of 6.65.", "The resistivity times λ is 4.33 × 10⁻¹⁶ Ω m² along a, 5.21 along c and 5.59 along b, with a harmonic mean of 4.98.", "The mean plasma frequency is 4.15 eV for the majority spin and 5.20 eV for the minority spin, which add in squares. In these sums the two spins have 0.70 and 0.73 states per eV and atom, with root-mean-square velocities of 3.50 and 4.31 × 10⁵ m/s. With one relaxation time, the current's spin polarisation is 22%, in favour of the minority spin.", "The remaining notes are on the crystal's structure and ground state.", "Another structure of this formula, one built by analogy with a form of NiIr₃, in space group I4/mmm, lies 19 meV per atom below the crystal."]}, "run_times": {"this_property": ["r²SCAN single point with band energies, 27 runs (4 atoms, 4,180 k-points, spin-polarised): from 17 s to 45 s (both of those: bands at 788 k-points) on 16 vCPUs (Intel Xeon), summing to 13 min.", "BoltzTraP2, band interpolation and Boltzmann transport, 3 runs (4 atoms, 17 bands): from 14 s (230 irreducible k-points) to 30 s (1,558 irreducible k-points) on 4 vCPUs (Intel Xeon), summing to 60 s.", "BoltzTraP2, band interpolation and Boltzmann transport, 2 runs (4 atoms, 17 bands): 83 s (4,095 irreducible k-points) and 7.2 min (11,034 irreducible k-points) on 32 vCPUs (Intel Xeon).", "Together these used 8.2 vCPU-hours."]}}